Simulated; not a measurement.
{"formula": "BiOCl", "space_group": "P4/nmm", "property": "relaxed structure and ground state", "method": {"name": "BEEF-vdW", "program": "VASP 6.6.1", "in_general": "The crystal is relaxed with density functional theory in VASP, a plane-wave PAW code, using BEEF-vdW, a nonlocal van der Waals functional that was trained on molecules, solids and surfaces, with spin. DFT starts from a learned potential's guess (PET-MAD or PET-OMat) where that lies near the starting structure, and from the starting structure too where the guess goes far. A few collinear magnetic orders are tried wherever a moment survives, and the relaxation keeps the starting symmetry unless such an order lowers it. All this is at 0 K, for perfectly ordered crystals, without zero-point energy, spin–orbit coupling or a Hubbard U. VASP gives the energies, forces and stresses, and our own optimiser moves the atoms and the cell, with the stress corrected for the finite cutoff.", "caveats": ["Spin–orbit coupling, which is left out, may narrow this gap. In our tests on 266 insulators with bismuth, pooled over methods from PBE and r²SCAN to hybrids and G₀W₀, it took 0.45 eV off the gap in the median, and up to 1.7."]}, "values": {"volume_Å3_per_atom": 20.88, "density_g_per_cm3": 6.9, "formation_energy_eV_per_atom": -1.339, "band_gap_eV": 2.7, "least_direct_gap_eV": 3.06, "magnetic_order": "none"}, "structure": {"origin_choice": 2, "cell": {"a": 3.939, "c": 8.073}, "sites": [["Bi", "2c", 0.25, 0.25, 0.1585], ["O", "2a", 0.75, 0.25, 0], ["Cl", "2c", 0.25, 0.25, 0.6673]], "relaxed_in": "BEEF-vdW", "starting_structure": "a measured one from the Crystallography Open Database", "before_relaxation": {"space_group": "P4/nmm", "origin_choice": 2, "cell": {"a": 3.886, "c": 7.349}, "sites": [["Bi", "2c", 0.25, 0.25, 0.171], ["O", "2a", 0.75, 0.25, 0], ["Cl", "2c", 0.25, 0.25, 0.6472]]}}, "measured": ["Measured at an unlisted temperature: a = 3.886 Å and c = 7.349 Å (Biswas et al., Crystal Growth & Design, 2013; COD 4509949). The relaxed volume is 12.9% larger. In the measured cell, the relaxed fractional coordinates put every atom within 0.15 Å of its measured place."], "notes_on_the_results": {"notes": ["Relaxed BiOCl: space group P4/nmm, 6 atoms in the primitive cell, 20.88 Å³ per atom, 6.90 g/cm³", "Neighbours: Bi has 4 O at 2.35 Å and 4 Cl at 3.12 Å. O has 4 Bi at 2.35 Å. Cl has 4 Bi at 3.12 Å. The shortest Bi–Bi distance is 3.78 Å.", "The strongest bonds, judged by their lengths, form layers, and the shortest contact between those is Cl–Cl at 3.88 Å.", "Formation energy: −1.339 eV per atom, from rhombohedral Bi (space group R-3m), O₂ molecules and Cl₂ molecules.", "Magnetism: no moments survive from a start with parallel spins.", "Band gap (BEEF-vdW): 2.70 eV, indirect, from a point near k = (0.42, 0, 0.5) to Z. The least direct gap is 3.06 eV, at Z. Spin–orbit coupling, which is left out, may narrow this gap. In our tests on 266 insulators with bismuth, pooled over methods from PBE and r²SCAN to hybrids and G₀W₀, it took 0.45 eV off the gap in the median, and up to 1.7. Here k is in the reciprocal axes of the conventional cell."]}, "run_times": {"this_calculation": ["VASP, BEEF-vdW single point (6 atoms, 75 k-points, spin-polarised, light settings): 44 s on 16 vCPUs (AMD EPYC).", "The learned potential PET-OMat, finite-difference Hessian to precondition DFT's relaxation, 2 runs (6 atoms): 10 s each on 4 vCPUs (Intel Xeon).", "VASP, BEEF-vdW relaxation, 2 runs (6 atoms): 2.4 min (75 k-points, 5 steps) and 2.5 min (192 k-points, 3 steps) on 16 vCPUs (AMD EPYC).", "VASP, BEEF-vdW single point with band energies (6 atoms, 64 k-points, bands at 87 k-points): 65 s on 16 vCPUs (AMD EPYC).", "Together these used 1.8 vCPU-hours."]}}